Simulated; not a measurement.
{"formula": "Mn5Ti(PO4)6", "space_group": "P1", "property": "band gap", "method": {"name": "HSE06, without phonons or spin–orbit coupling", "program": "dft", "known_error": "In our tests on 44 magnetic insulators of 3d metals, HSE06 missed the measured gap, mostly an edge of absorption, by 0.7 eV on average, and was usually too wide."}, "notes": ["The least direct gap is taken within one spin.", "Coordinates of k are in the reciprocal axes of the conventional cell.", "The remaining notes are on the crystal's structure and ground state.", "r²SCAN+U can choose the wrong magnetic order, or give one to a crystal that really has none."], "caution": "The crystal's structure or ground state is in some doubt; see the notes after the results.", "values": {"band_gap_eV": 1.91, "gap_type": "indirect", "valence_top_at": "zone-boundary point k = (0.5, 0, 0)", "conduction_bottom_at": "zone-boundary point k = (0, 0, 0.5)", "least_direct_gap_eV": 1.99, "least_direct_gap_at": "zone-boundary point k = (0, 0, 0.5)", "sizes_of_the_largest_moments_within_atomic_spheres_μB": {"Mn": 4.25}}, "structure": {"cell": {"a": 8.374, "b": 8.447, "c": 8.545, "alpha": 119.58, "beta": 118.69, "gamma": 90.01}, "sites": [["Mn", "1a", 0, 0, 0], ["Mn", "1a", 0.0651, 0.3502, 0.7042], ["Mn", "1a", 0.4963, 0.4972, 0.9917], ["Mn", "1a", 0.5658, 0.8535, 0.71], ["Mn", "1a", 0.6354, 0.2072, 0.4119], ["Ti", "1a", 0.1315, 0.7124, 0.4178], ["P", "1a", 0.3165, 0.8085, 0.9113], ["P", "1a", 0.3196, 0.3932, 0.2058], ["P", "1a", 0.3239, 0.1117, 0.5079], ["P", "1a", 0.7982, 0.8878, 0.484], ["P", "1a", 0.8127, 0.3113, 0.2011], ["P", "1a", 0.8241, 0.61, 0.9241], ["O", "1a", 0.1311, 0.8428, 0.8913], ["O", "1a", 0.1372, 0.2325, 0.0781], ["O", "1a", 0.1423, 0.0651, 0.3066], ["O", "1a", 0.3049, 0.6119, 0.8886], ["O", "1a", 0.3116, 0.41, 0.0284], ["O", "1a", 0.3153, 0.2789, 0.697], ["O", "1a", 0.3174, 0.7733, 0.7148], ["O", "1a", 0.3223, 0.5895, 0.3699], ["O", "1a", 0.3306, 0.9446, 0.5398], ["O", "1a", 0.497, 0.9642, 0.1096], ["O", "1a", 0.5015, 0.3632, 0.3381], ["O", "1a", 0.5081, 0.1626, 0.526], ["O", "1a", 0.626, 0.7278, 0.2631], ["O", "1a", 0.6308, 0.3492, 0.0782], ["O", "1a", 0.6345, 0.5439, 0.8929], ["O", "1a", 0.7736, 0.9053, 0.6559], ["O", "1a", 0.8038, 0.1175, 0.0287], ["O", "1a", 0.8069, 0.7762, 0.8929], ["O", "1a", 0.823, 0.0823, 0.5079], ["O", "1a", 0.8288, 0.3031, 0.3843], ["O", "1a", 0.8575, 0.4517, 0.7637], ["O", "1a", 0.9865, 0.8461, 0.5162], ["O", "1a", 0.9922, 0.4701, 0.3128], ["O", "1a", 0.9941, 0.6831, 0.1522]], "relaxed_in": "r²SCAN+U (U = 1.7 eV on Mn and 1.4 eV on Ti)", "starting_structure": "a calculated one from the Materials Project"}, "ground_state": {"method": "r²SCAN+U", "program": "dft", "energy_above_hull_meV_per_atom": 37, "band_gap_eV": 0.72, "magnetic_order": "ferrimagnetic", "kind_of_order_is_decided_in_this_method": false}, "notes_on_the_results": {"notes": ["Both edges belong to the majority spin.", "The remaining notes are on the crystal's structure and ground state.", "The magnetic order is undecided, since the lowest states are too close to rank with confidence."]}, "run_times": {"this_property": ["HSE06 single point with band energies (36 atoms, 3×3×3 k-mesh, bands at 9 k-points, spin-polarised): 1.9 min on 32 vCPUs (AMD EPYC)."]}}